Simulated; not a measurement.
{"formula": "RbNa3Pa4S12", "space_group": "Im-3", "property": "relaxed structure and formation energy", "method": {"name": "r²SCAN+rVV10", "program": "dft", "known_error": "On compounds of Pa to Cm in our tests, with or without rVV10, it missed over 50 measured formation enthalpies by 0.07 to 0.08 eV per atom and 147 volumes by 2.2% on average. Its competing phases and elements may have used any of our builds. Put on one zero, their energies agreed within 0.13 meV per atom in nine of ten, but about one magnetic run in fifty ended in another state."}, "notes": ["A learned potential took the relaxation's first steps, and DFT finished it. No distortion of lower symmetry was looked for, except any that an order of spins or orbitals brings, so the crystal may be unstable against one.", "The values with spin–orbit coupling rest on a further run, with no atom moved. All the others leave it out. With Pa to Cm we haven't tested the coupling's effect on the formation energy against measurement, and it can differ much between functionals and between programs.", "The hull is built from a list of measured and predicted phases of these elements, in the same method. Most of those were relaxed by a learned potential and then loosely by DFT, which in a few left the potential's cell as it was.", "In our tests the cohesive energies of Th to Cm missed by up to 1 eV per atom.", "The formation energy is relative to bcc Rb, bcc Na, tetragonal Pa and orthorhombic S₈.", "Our list of phases has no other structure of this formula, so none was compared.", "Few compounds of Pa have been made, so a missing competing phase is likelier than usual.", "Protactinium has no stable isotope, so this crystal is radioactive.", "The gap in r²SCAN+rVV10 is typically 20 to 30% too narrow, by our tests.", "With spin–orbit coupling a gap in r²SCAN+rVV10 is usually too narrow, so it needn't be nearer the real one than the gap without."], "values": {"formation_energy_eV_per_atom": -1.704, "energy_above_hull_meV_per_atom": 44, "cohesive_energy_eV_per_atom": 5.13, "band_gap_eV": 1.99, "gap_is_direct": false, "least_direct_gap_eV": 2.0, "density_g_per_cm3": 4.72, "volume_Å3_per_atom": 25.72, "magnetic_order": "none", "formation_energy_with_spin_orbit_eV_per_atom": -1.716, "band_gap_with_spin_orbit_eV": 1.72, "least_direct_gap_with_spin_orbit_eV": 1.72, "dimensions_of_bonding": 3, "is_polar": false, "nearest_neighbours_Å": {"Pa–S": 2.63, "Na–S": 2.83, "Rb–S": 3.58}, "neighbours": {"Rb": "12 S at 3.58 Å [RbS₁₂ icosahedron]", "Na": "4 S at 2.83 Å [NaS₄ square]", "Pa": "6 S at 2.63 Å [PaS₆ octahedron]", "S": "2 Pa at 2.63 Å, 1 Na at 2.83 Å and 1 Rb at 3.58 Å"}, "lowest_mixture_of_other_formulas": [{"formula": "Na3PaS4", "space_group": "P2/c", "share_of_atoms": 0.4, "formation_energy_eV_per_atom": -1.689, "structure_is_by_analogy": true}, {"formula": "Pa2S5", "space_group": "C2/c", "share_of_atoms": 0.35, "formation_energy_eV_per_atom": -1.776, "structure_is_from": "Alexandria"}, {"formula": "RbPaS3", "space_group": "Pm-3m", "share_of_atoms": 0.25, "formation_energy_eV_per_atom": -1.804, "structure_is_from": "OQMD"}], "energy_above_that_mixture_meV_per_atom": 44}, "structure": {"cell": {"a": 10.095}, "sites": [["Rb", "2a", 0, 0, 0], ["Na", "6b", 0, 0.5, 0.5], ["Pa", "8c", 0.25, 0.25, 0.25], ["S", "24g", 0, 0.1934, 0.297]], "relaxed_in": "r²SCAN+rVV10", "before_relaxation": {"source": "a calculated one from the Alexandria database", "space_group": "Im-3", "cell": {"a": 10.194}, "sites": [["Rb", "2a", 0, 0, 0], ["Na", "6b", 0, 0.5, 0.5], ["Pa", "8c", 0.25, 0.25, 0.25], ["S", "24g", 0, 0.1975, 0.2943]]}}, "notes_on_the_results": {"notes": ["Through its 4 S, Na shares corners with 8 Pa. Through its 6 S, Pa shares corners with 6 Na and 6 Pa (Pa–S–Pa 147°). That count leaves out Rb.", "No moments survive from a start with parallel spins.", "The band gap is indirect, from a point near k = (0.8, 0, 0) to Γ. The least direct gap lies at a point near k = (0.8, 0, 0). Here k is in the reciprocal axes of the conventional cell."]}, "run_times": {"relaxation_and_ground_state": ["The learned potential PET-MAD, first guess at the structure, which DFT may not use (20 atoms): 12 s on 4 vCPUs (AMD EPYC).", "r²SCAN+rVV10 single point, 2 runs (20 atoms, 3×3×3 k-mesh): 16 s and 20 s (spin-polarised) on 4 vCPUs (Intel Xeon).", "r²SCAN+rVV10 single point (20 atoms, 5×5×5 k-mesh): 7 s on 16 vCPUs (Intel Xeon).", "r²SCAN+rVV10 relaxation (20 atoms, 3×3×3 k-mesh, 5 steps): 10 s on 16 vCPUs (Intel Xeon).", "r²SCAN+rVV10 single point with band energies, 2 runs (20 atoms, 3×3×3 k-mesh): 9 s (bands at 25 k-points) and 13 s (bands at 15 k-points) on 16 vCPUs (Intel Xeon).", "r²SCAN+rVV10+SOC single point with band energies, 2 runs (20 atoms, 3×3×3 k-mesh): 10 s (with a search for the band edges over many further k-points) and 22 s (bands at 9 k-points) on 16 vCPUs.", "Together these used 22 vCPU-minutes."]}}